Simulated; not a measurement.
{"film": "TiSi", "face": "TiSi(210)", "precursor": "Ti(N(CH3)2)4", "co_reactants": ["SiH4"], "about": "A calculated cycle of thermal atomic layer deposition (ALD), in growth on one face of the film itself, so it says nothing of nucleation on another material. Its values are calculated, and use a measurement only where they say so. The precursor and the process may never have been tried, and volatility wasn't calculated. * marks an adsorbed species, (g) a gas and (s) a solid. Formulas show which atoms are joined, and no multiple bonds.", "caveat": "In rev-vdW-DF2's tests of this slab with Cl, CO and an adatom, a finer k-mesh than the energies' moved an energy of adsorption by up to 0.005 eV (0.3%), a wider cell (where the site was the same) by 0.006 eV (0.4%), and more held layers by 0.03 eV (1.6%), where the percentages are of those energies' mean size.", "series": ["Thermal ALD on TiSi(210) with SiH4, in which the metal's precursor changes", "Thermal ALD on TiSi(210) from Ti(N(CH3)2)4, in which the co-reactant changes", "Thermal ALD from Ti(N(CH3)2)4 and SiH4, in which the film or its face changes"], "conditions": "Ti(N(CH3)2)4 at 10 Pa for 2 s, then SiH4 at 100 Pa for 10 s, each followed by 5 s in vacuum.", "method": {"slab": "The slab was cut from the crystal at rev-vdW-DF2's lattice (a = 6.520, b = 3.632, c = 4.994 Å), and is 8.2 Å thick, with its lowest 56% of atoms held and Si outermost. In rev-vdW-DF2 it had the lowest surface energy of 38 endings of 9 low-index faces that aren't polar, each in its smallest cell, at chemical potentials midway between those of the film's equilibria with its two neighbouring solids.", "dft": "Plane-wave PAW DFT in our DFT code. Each adsorbed fragment and each step was calculated alone on a slab about 11 to 14 Å wide. Learned potentials proposed poses and paths, and rev-vdW-DF2 gave the structures and the adsorbates' harmonic vibrations. r²SCAN+rVV10, optB88-vdW and RPBE are single points on those. optB88-vdW is close kin to rev-vdW-DF2, so their agreement shows little. RPBE has no dispersion, and can leave a molecule unbound on those structures, which acts as a false barrier to its landing, so its kinetics means little for bulky precursors.", "network": "The steps were listed by rule: the loss of each ligand, the scissions of small fragments, chosen transfers of H and of ligands, and the ways to volatile products. A step outside that list may be faster. A metal complex or silane that any of our cycles doses is taken only in the pose in which it lands, even where a step makes it on the face. Some have a form that is lower by 0.2 to about 2 eV, so such a step can be far too slow. A larger ligand breaks down only by the one or two routes that a rough search with the learned potential PET-MAD found easiest, and takes H in one order. That choice matters: for one Ru precursor, adding other cycles' carbon fragments cut the growth 7 to 600 times, and the precursor's own deposition thousands of times.", "rates": "Harmonic transition-state theory, on the adsorbates' own modes less a saddle's lowest, with those under 50 cm⁻¹ raised to that, and ideal gases with their full entropy. There's no tunnelling, and equivalent paths count once. Diffusion and a molecule's landing in its adsorbed state are assumed to have no barrier. An atom joins or leaves a solid, with no barrier, as a bare adatom. On a flat face a lone one usually lies well above the solid, so the last ligand may leave more easily at a real step or island. A metal atom can also do so with one of the face's O, as at a kink, and in a further run with one halogen. Either can give etching, which may or may not be real. Where DFT's layers of a compound film's own elements, or of Al or Zn, gather into islands, atoms also pass straight between those and the solids, which can speed etching as well as growth, though a step's values are a lone adatom's. Other atoms first have to leave theirs.", "simulation": "Our own mean-field rate equations, with 15 sites a nm² and nothing fitted to measurements, ran from the clean face for up to 100 cycles. Residues can go on building up for thousands, so even a growth that isn't marked as still changing may later fall, or stop. By-products never return, one with a metal, Si or B but no C or H leaves no faster than its vapour pressure in that functional allows (where it isn't also a reactant, and the calculated solids and 100 Pa of O2 can make it up; RPBE's is often many powers of ten above the others', and can give false etching), and the face keeps its structure. In a cycle, residues stay on top and block the face, and a solid that their chemical potentials favour is only noted. The precursor was also run by itself, on the steps that all its cycles on this face share, and once more with its metal's carbides, nitrides, oxides and phosphides free to grow and one atomic layer of the film within reach. Any carbon of its own can also become graphite, with no barrier, in a third such run, and in no other. In those three its own O, and its N except on a nitride, are crowded as its other fragments are. No other solid has a surface of its own, so the model can miss the growth of an oxide that ends a real window. The cycles ended sooner only where they repeated exactly, or were very slow to integrate. Any others are marked as still changing if their deposit varied by over 5% plus 0.005 atoms a nm² in the last 30, unless they swing. A swing's mean can depend on the time steps. The metal and each calculated compound of the film's two elements can grow, with no barrier to nucleation or to mixing, though a bare metal atom reaches a compound only through its pure solid, and one atomic layer of the earlier film can react in each cycle, or in the whole of a reactant's run by itself. Many windows rest on that depth. Si or B that nothing takes up stays adsorbed, so its dose limits itself by assumption. Bare foreign adatoms that are under 1e-20 a site name no solid, unless the face also holds islands of them, or bare carbon chains.", "crowding": "A fragment's binding weakens as in DFT's layers of it, or of one with the same two or more atoms other than H, and steeply beyond the densest, which a small cell can make too sharp for a large ligand. Any other, and NH3, is raised by the layer's spreading pressure times its van der Waals footprint, and if it's volatile by at most its binding. Any attraction in DFT's layers is left out, unless single atoms gather into islands. A gas with a calculated vapour pressure counts as volatile above 1e-4 Pa, a sharp switch that can itself start or stop the growth. Only this cycle's own layers lend their curves, so another cycle on this face may crowd the same fragment differently. A molecule that may lie on top of the layer takes almost no room, so one that evaporates slowly can pile up past a layer. A metal complex's saddle is raised as its reactants are, and any other by the mean of its two sides. There are no hydrogen bonds between unlike species, so NH3 and H2O are hindered too much. In 5678 of our rev-vdW-DF2 calculations of a fragment or a saddle in a layer of another, made after this rule was chosen, the mean rise was 0.52 eV, and 0.80 eV by this rule, whose mean error was 0.50 eV (77% of the rises' mean size). 40% of those layers were of O, CO, Cl or F, and 75% on pure metals. A full layer can jam, since a step's products need their whole size in it, which can give a false lack of growth. Growth can be very sensitive to those sizes: making one residue 7% smaller cut one cycle's a hundredfold, and giving fragments that differ only in H their own sizes, in place of one, moved some onsets by over 200 K, in several functionals alike. The model also assumes that H crowds only H, that bare metal atoms crowd only each other, that a co-reactant's own O, N, halogen, Si, B, Al or Zn species crowd only each other (but for O beside a halide or oxide precursor), and that all the rest crowd each other. In DFT's layers those groups do crowd each other. The assumption stands in for a real layer's defects and for reactions on top of it, so the groups' amounts can add up to more than a real face holds. One further run has a single group. Where a layer was calculated in two cells, and its lone fragment binds more strongly in the wider one than in the narrower, that gain is left out, as is any smaller repulsion."}, "checks_against_measurements": ["This model missed our pass mark against published processes (70% of each outcome right, and temperatures within 50 K, better than guessing their median and 75% in order). So did an earlier version, whose cases guided its changes. It ran at its own doses, on flat faces, and is fitted to no case, but wasn't built blind to any. Growth counted, self-limited or not, at any temperature that the paper tried, unless one foreign solid stayed favoured. The figures are rev-vdW-DF2's. Its new cases are too few for a pass. Of 6 processes that grew the metal, it grew it in 3, but all of those are just old cases with one more dose. In 6 that grew an oxide or a nitride, it grew no metal, but nothing else either. For 7 precursors, its temperatures of decomposition were a mean 219 K from the published ones (42% of the absolute temperature; +162 K with its sign), or 120 K (23%; +40 K) if their carbon can become graphite, against 85 K for guessing their median. Many of the published ones are only upper bounds, and one is disputed. On the old cases, which are no test of the changes, it grew the metal in 19 of the 24 that did (RPBE in 4, and rev-vdW-DF2 in 2 if every adsorbate crowds every other), and wrongly in 3 of the 11 that didn't. It was off by 78 K (16%; +58 K) in 18 lowest reported temperatures of growth, against 47 K for guessing, and by 267 K (50%; +255 K) in 8 of decomposition, or 126 K (24%; +37 K) with graphite, against 86 K. Temperatures outside 50 to 650 °C count as those ends, and without graphite 9 of the 15 precursors didn't decompose below 650 °C. Most of the processes that grew the metal burn the ligands of Ru, Rh or Ir, and none confirms the model's growth from a chloride, or of a silicide or an aluminide.", "The model also missed our pass mark on published processes for Co, Cu, Ni, Pt, W and four nitrides, with no silicide or aluminide among them. They were listed beforehand, but the model was then changed after runs on closely related cycles, and a few weren't calculated. In rev-vdW-DF2 it grew the metal in 13 of 15 that did (7 if every adsorbate crowds every other, and 4 in RPBE), though two of those were only a Cu precursor's own decomposition. The count stayed at 13 until more of nitrogen's steps were added, which made it 14, but that came after these results had been seen, so the gain is no test. It grew the metal in just 2 of 12 more that had been set aside as poorer tests. It grew a conducting nitride in 2 of 10 that did, and only from 450 °C. Of 28 that gave an oxide, another nitride or nothing, it wrongly grew the conductor in 11 (4 with that crowding), and nothing in 14. With O₂ or O₃ as the only co-reactant, all 12 processes of Co, Cu, Ni and W really gave oxides, but it gave the metal in 7. It was off by a mean 122 K (23% of the absolute temperature; +89 K with its sign) in 11 lowest reported temperatures of growth, most of all on the nitrides, against 79 K for guessing their median. In 11 temperatures of decomposition, many only bounds and none on Cu or Ni, it was off by 264 K (51%; +264 K), or 135 K (26%; +84 K) with graphite, against 66 K. Those figures count as 650 °C the 2 that didn't grow below that, and the 7 that didn't decompose (1 with graphite).", "Against the tabulated enthalpies of 26 whole reactions of 12 precursors (halides, carbonyls and RuO₄), for each molecule of precursor, the mean absolute error was 1.57 eV (47% of the mean size) in rev-vdW-DF2, 1.59 (47%) in r²SCAN+rVV10, 1.94 (57%) in optB88-vdW and 1.76 (52%) in RPBE. Every one was too far uphill in every method, so the methods' spread doesn't show this error. VASP repeated three of them in all but RPBE, and was a further 0.05 to 0.36 eV uphill (2% to 13% of the error). In rev-vdW-DF2, 93 differences between them of over 0.3 eV (5.1 on average) were 15% off, and 95% had the right sign. So rev-vdW-DF2 missed our pass mark (0.5 eV and 15%). For 3 that burn two precursors' ligands, the mean absolute error was 5.53 eV (8.9% of the mean size) in rev-vdW-DF2, 4.46 (7.1%) in r²SCAN+rVV10, 5.67 (9.1%) in optB88-vdW and 4.88 (7.8%) in RPBE. So rev-vdW-DF2 missed our pass mark (the same).", "Against 15 barriers of small molecules on Ru, Rh, Ir and NiAl, derived from measurements (three are those of functionals that match molecular beams, one of them RPBE), the mean absolute error was 0.41 eV (46% of the mean size) in rev-vdW-DF2, 0.50 (55%) in r²SCAN+rVV10, 0.35 (39%) in optB88-vdW and 0.16 (18%) in RPBE. On average rev-vdW-DF2 put the 7 from the gas 0.56 eV (77%) too low, the 5 splittings on the surface 0.29 eV (31%) too low and the 3 recombinations 0.28 eV (22%) too high. In rev-vdW-DF2, 29 differences between them of over 0.2 eV (0.87 on average) were 58% off, and 86% had the right sign. So rev-vdW-DF2 missed our pass mark (0.2 eV and 25%, with differences under 50% off and 85% right in sign). RPBE met it. Trends between faces are barely tested. No measured case had a halogen, a precursor or a large ligand, or was on Mo or a silicide.", "Against 9 binding energies of H, O and small molecules on Ru, Rh and Ir, derived from measurements, the mean absolute error was 0.33 eV (29% of the mean size) in rev-vdW-DF2, 0.49 (43%) in r²SCAN+rVV10, 0.33 (29%) in optB88-vdW and 0.29 (25%) in RPBE. In rev-vdW-DF2, all of them were too strong. RPBE's error is mostly that of NH₃ and two alkanes, which it binds too weakly or not at all. In rev-vdW-DF2, 7 differences between them of over 0.2 eV (0.61 on average) were 25% off, and 100% had the right sign. So rev-vdW-DF2 missed our pass mark (0.2 eV and 25%, with differences under 50% off and 85% right in sign). Trends between faces are barely tested. No measured case had a halogen, a precursor or a large ligand, or was on Mo or a compound."], "this_network": {"fragments": 55, "steps": {"with a saddle": 86, "with an estimated top": 2}, "layers": 16}, "how_steps_are_given": "Each functional's list is the reaction energy and the barrier (electronic, in eV), and log10 of the rate constant per second at 200, 300 and 400 °C. All are for the bare face, and count from reactants that lie apart, so crowding changes them. A rate is the constant times each reactant's coverage, and a landing's is for one site at its dose's pressure. The bonds and the prefactor are rev-vdW-DF2's, and the prefactor goes with the electronic barrier at 300 °C. The lists of fastest steps rank only scissions, chosen transfers and desorption, and not additions or most other reverse steps, which may be faster.", "cycle": {"simulation": "rev-vdW-DF2's at 400 °C", "outcome": "no growth of TiSi, with solid SiC favoured", "route": "A closed route for one unit of film, which doesn't run at any useful rate. It's pieced together from the commonest steps in any of that simulation's cycles, with a preference for taking up a co-reactant and for ordinary by-products.", "net": {"reaction": "Ti(N(CH3)2)4(g) + SiH4(g) → TiSi(s) + 4 CH3NCH2(g) + 4 H2(g)", "electronic energy, and free energy at 200, 300 and 400 °C with each gas at 1 bar, in eV": {"rev-vdW-DF2": [4.86, 0.31, -0.48, -1.29], "r²SCAN+rVV10": [5.45, 0.9, 0.1, -0.7], "optB88-vdW": [5.15, 0.59, -0.2, -1.01], "RPBE": [4.06, -0.49, -1.29, -2.1]}, "agreement": "The functionals disagree on the sign at 300 °C, where they differ by up to 1.39 eV, or 269% of its mean size.", "by_other_methods": {"about": "Enthalpy at 298 K, partly from measurement. The gases and the solid's free atoms are in each method, in Gaussians, with rev-vdW-DF2's vibrations. The atoms condense by their elements' measured enthalpies of sublimation (CRC Handbook, 2000), and a compound forms from its elements in rev-vdW-DF2. It has no spin–orbit coupling, whose lowering of a heavy atom would put deposition further downhill. No rate or simulation uses it. Against the tabulated enthalpies of 12 reductions of gaseous halides and oxides by H₂, the mean absolute error was 0.46 eV (20% of the mean size) in ωB97M-V, 0.55 (23%) in ωB97M(2) and 0.35 (15%) in CCSD(T). So ωB97M-V missed our pass mark (0.5 eV and 15%). On the 26 reactions by which the slabs' methods were checked, the mean absolute error was 0.72 eV (21% of the mean size) in ωB97M-V, 0.85 (25%) in ωB97M(2) and 0.32 (9.4%) in CCSD(T). On the 3 that burn ligands, the mean absolute error was 1.68 eV (2.7% of the mean size) in ωB97M-V, 1.68 (2.7%) in ωB97M(2) and 0.32 (2.1%) in CCSD(T) (on the 1 that gave a value). No scored case had Rh or Ir.", "enthalpy_at_25_°C_eV": {"CCSD(T)": 4.13, "ωB97M-V": 3.63, "ωB97M(2)": 4.04}}}, "doses": [{"dose": "Ti(N(CH3)2)4", "sum": "Ti(N(CH3)2)4(g) + Si* → TiSi(s) + 4 CH3NCH2(g) + 2 H2(g)", "steps": [{"step": "Ti(N(CH3)2)4(g) → Ti(N(CH3)2)4*", "rev-vdW-DF2": [-1.87, 0.0, 3.7, 3.7, 3.7], "r²SCAN+rVV10": [-2.05, 0.0, 3.7, 3.7, 3.7], "optB88-vdW": [-2.05, 0.0, 3.7, 3.7, 3.7], "RPBE": [0.63, 0.63, -12.9, -11.5, -10.4]}, {"step": "Ti(N(CH3)2)4* → Ti(N(CH3)2)3* + N(CH3)2*", "rev-vdW-DF2": [-0.96, 0.0, 11.8, 11.8, 11.8], "r²SCAN+rVV10": [-0.93, 0.0, 11.7, 11.7, 11.7], "optB88-vdW": [-0.81, 0.0, 11.9, 11.9, 11.9], "RPBE": [-0.81, 0.0, 12.5, 12.4, 12.3], "bonds_at_the_saddle": "Ti–N 2.72 Å", "log10_prefactor": 11.8}, {"step": "Ti(N(CH3)2)3* → Ti(N(CH3)2)2* + N(CH3)2*", "rev-vdW-DF2": [0.4, 0.94, 4.4, 6.2, 7.4], "r²SCAN+rVV10": [0.5, 0.96, 4.3, 6.0, 7.3], "optB88-vdW": [0.51, 0.92, 4.6, 6.3, 7.5], "RPBE": [0.48, 0.66, 7.4, 8.6, 9.5], "bonds_at_the_saddle": "Ti–N 3.58 Å", "log10_prefactor": 14.5}, {"step": "Ti(N(CH3)2)2* → Ti(CH3NCH2)(N(CH3)2)* + H*", "rev-vdW-DF2": [0.11, 0.67, 7.0, 8.0, 8.8], "r²SCAN+rVV10": [0.1, 0.73, 6.3, 7.5, 8.3], "optB88-vdW": [0.11, 0.69, 6.7, 7.8, 8.6], "RPBE": [0.21, 0.76, 6.0, 7.2, 8.0], "bonds_at_the_saddle": "C–H 1.65 Å", "log10_prefactor": 13.9}, {"step": "Ti(CH3NCH2)(N(CH3)2)* → Ti(N(CH3)2)* + CH3NCH2*", "rev-vdW-DF2": [1.0, 1.34, -1.3, 1.2, 3.0], "r²SCAN+rVV10": [1.05, 1.42, -2.2, 0.4, 2.3], "optB88-vdW": [1.09, 1.32, -1.2, 1.3, 3.1], "RPBE": [1.13, 1.26, -0.5, 1.9, 3.5], "bonds_at_the_saddle": "Ti–N 3.58 Å", "log10_prefactor": 13.0}, {"step": "Ti(N(CH3)2)* → Ti(CH3NCH2)* + H*", "rev-vdW-DF2": [0.21, 0.72, 5.8, 6.9, 7.6], "r²SCAN+rVV10": [0.34, 0.87, 4.3, 5.6, 6.6], "optB88-vdW": [0.29, 0.84, 4.6, 5.8, 6.8], "RPBE": [0.39, 0.89, 4.0, 5.4, 6.4], "bonds_at_the_saddle": "C–H 1.53 Å", "log10_prefactor": 13.2}, {"step": "Ti(CH3NCH2)* → Ti* + CH3NCH2*", "rev-vdW-DF2": [0.77, 1.25, 0.2, 2.4, 4.0], "r²SCAN+rVV10": [0.71, 1.2, 0.6, 2.8, 4.4], "optB88-vdW": [0.83, 1.24, 0.2, 2.5, 4.1], "RPBE": [0.93, 1.32, -0.6, 1.8, 3.5], "bonds_at_the_saddle": "Ti–N 3.20 Å", "log10_prefactor": 13.4}, {"step": "N(CH3)2* → CH3NCH2* + H*", "times": "2", "rev-vdW-DF2": [0.1, 0.96, 4.1, 5.6, 6.7], "r²SCAN+rVV10": [0.16, 1.05, 3.1, 4.8, 6.0], "optB88-vdW": [0.2, 1.04, 3.2, 4.9, 6.1], "RPBE": [0.38, 1.08, 2.8, 4.5, 5.8], "bonds_at_the_saddle": "C–H 1.74 Å", "log10_prefactor": 14.1}, {"step": "CH3NCH2* → CH3NCH2(g)", "times": "4", "rev-vdW-DF2": [1.72, 1.72, 0.3, 3.3, 5.5], "r²SCAN+rVV10": [1.78, 1.78, -0.3, 2.9, 5.1], "optB88-vdW": [1.66, 1.66, 1.0, 3.9, 6.0], "RPBE": [0.65, 0.65, 11.7, 12.8, 13.1], "log10_prefactor": 18.5}, {"step": "2 H* → H2*", "times": "2", "rev-vdW-DF2": [0.11, 0.74, 6.3, 7.6, 8.5], "r²SCAN+rVV10": [0.14, 0.79, 5.8, 7.2, 8.2], "optB88-vdW": [0.07, 0.74, 6.3, 7.6, 8.6], "RPBE": [-0.01, 0.69, 6.8, 8.0, 8.9], "bonds_at_the_saddle": "H–H 1.36 Å", "log10_prefactor": 14.1}, {"step": "H2* → H2(g)", "times": "2", "rev-vdW-DF2": [0.38, 0.38, 11.3, 11.9, 12.2], "r²SCAN+rVV10": [0.42, 0.42, 10.9, 11.5, 12.0], "optB88-vdW": [0.36, 0.36, 11.6, 12.1, 12.4], "RPBE": [0.17, 0.17, 13.0, 13.1, 13.1], "log10_prefactor": 15.2}, {"step": "Ti* → Ti(s)", "reaction_energy_eV": {"rev-vdW-DF2": -1.12, "r²SCAN+rVV10": -0.99, "optB88-vdW": -1.12, "RPBE": -1.08}}, {"step": "Ti(s) + Si* → TiSi(s)", "reaction_energy_eV": {"rev-vdW-DF2": -1.76, "r²SCAN+rVV10": -1.96, "optB88-vdW": -1.72, "RPBE": -1.75}}]}, {"dose": "SiH4", "sum": "SiH4(g) → 2 H2(g) + Si*", "steps": [{"step": "SiH4(g) → SiH4*", "rev-vdW-DF2": [-1.13, 0.0, 5.2, 5.1, 5.1], "r²SCAN+rVV10": [-1.2, 0.0, 5.2, 5.1, 5.1], "optB88-vdW": [-1.04, 0.0, 5.2, 5.1, 5.1], "RPBE": [-0.48, 0.0, 5.2, 5.1, 5.1]}, {"step": "SiH4* → SiH3* + H*", "rev-vdW-DF2": [-0.07, 0.27, 11.2, 11.6, 11.9], "r²SCAN+rVV10": [-0.09, 0.32, 10.7, 11.2, 11.5], "optB88-vdW": [-0.02, 0.3, 10.9, 11.4, 11.7], "RPBE": [0.03, 0.3, 11.0, 11.4, 11.7], "bonds_at_the_saddle": "Si–H 2.15 Å", "log10_prefactor": 14.0}, {"step": "SiH3* → SiH2* + H*", "rev-vdW-DF2": [0.07, 0.23, 11.3, 11.6, 11.9], "r²SCAN+rVV10": [0.11, 0.27, 10.8, 11.2, 11.6], "optB88-vdW": [0.09, 0.26, 10.9, 11.3, 11.6], "RPBE": [0.13, 0.25, 11.0, 11.4, 11.7], "bonds_at_the_saddle": "Si–H 1.98 Å", "log10_prefactor": 13.6}, {"step": "SiH2* → SiH* + H*", "rev-vdW-DF2": [0.24, 0.61, 7.6, 8.7, 9.4], "r²SCAN+rVV10": [0.31, 0.66, 7.2, 8.3, 9.1], "optB88-vdW": [0.26, 0.64, 7.3, 8.4, 9.2], "RPBE": [0.34, 0.63, 7.5, 8.6, 9.3], "bonds_at_the_saddle": "Si–H 2.12 Å", "log10_prefactor": 14.1}, {"step": "SiH* → Si* + H*", "rev-vdW-DF2": [-0.08, 0.28, 10.8, 11.2, 11.5], "r²SCAN+rVV10": [-0.12, 0.32, 10.4, 10.9, 11.3], "optB88-vdW": [-0.01, 0.36, 9.9, 10.5, 10.9], "RPBE": [-0.06, 0.32, 10.3, 10.8, 11.2], "bonds_at_the_saddle": "Si–H 2.03 Å", "log10_prefactor": 13.7}, {"step": "2 H* → H2*", "times": "2", "values": "as above"}, {"step": "H2* → H2(g)", "times": "2", "values": "as above"}]}]}, "competing_reactions": {"fastest_steps_of_each_reactant_and_ligand": {"Ti(N(CH3)2)4*": [{"step": "Ti(N(CH3)2)4* → Ti(N(CH3)2)3* + N(CH3)2*", "values": "as above"}, {"step": "Ti(N(CH3)2)4* → Ti(CH3NCH2)(N(CH3)2)3* + H*", "rev-vdW-DF2": [-0.03, 0.67, 7.0, 8.0, 8.7], "r²SCAN+rVV10": [0.04, 0.75, 6.2, 7.3, 8.1], "optB88-vdW": [0.19, 0.75, 6.1, 7.3, 8.1], "RPBE": [0.69, 0.77, 5.2, 6.3, 7.0], "bonds_at_the_saddle": "C–H 1.72 Å", "log10_prefactor": 13.9}, {"step": "Ti(N(CH3)2)4* + H* → Ti(N(CH3)2)3* + HN(CH3)2*", "rev-vdW-DF2": [-1.27, 0.65, 6.4, 7.6, 8.5], "r²SCAN+rVV10": [-1.31, 0.75, 5.4, 6.8, 7.8], "optB88-vdW": [-1.16, 0.73, 5.5, 6.9, 7.9], "RPBE": [-1.39, 0.51, 7.9, 8.9, 9.6], "bonds_at_the_saddle": "Ti–N 3.82 Å, N–H 1.49 Å", "log10_prefactor": 13.4}, {"step": "Ti(N(CH3)2)4* → Ti(N(CH3)2)4(g)", "rev-vdW-DF2": [1.87, 1.87, 3.0, 6.3, 8.5], "r²SCAN+rVV10": [2.05, 2.05, 1.1, 4.7, 7.2], "optB88-vdW": [2.05, 2.05, 1.1, 4.7, 7.1], "RPBE": [-0.63, 0.0, 13.0, 13.1, 13.1], "log10_prefactor": 22.7}], "SiH4*": [{"step": "SiH4* → SiH3* + H*", "values": "as above"}, {"step": "SiH4* → SiH4(g)", "rev-vdW-DF2": [1.13, 1.13, 4.7, 6.7, 8.1], "r²SCAN+rVV10": [1.2, 1.2, 4.1, 6.2, 7.6], "optB88-vdW": [1.04, 1.04, 5.8, 7.6, 8.8], "RPBE": [0.48, 0.48, 11.7, 12.5, 13.0], "log10_prefactor": 16.7}], "N(CH3)2*": [{"step": "N(CH3)2* → CH3NCH2* + H*", "values": "as above"}]}, "the_precursor_alone": {"about": "One dose and purge of the precursor on the clean face at 400 °C, in rev-vdW-DF2's simulation.", "gases_given_off_less_taken_up_per_nm2": {"H2(g)": 15, "HCN(g)": 3.8, "CH3NCH2(g)": 2.8, "Ti(N(CH3)2)4(g)": -2.1, "HN(CH3)2(g)": 0.33, "C2H2(g)": 0.026}, "left_on_each_nm2": {"C2*": 3.4, "N*": 1.5}, "one_of_its_routes": "4 TiSi(s) + Ti(N(CH3)2)4(g) → Ti5Si4(s) + 4 CH3NCH2(g) + 2 H2(g)", "steps": [{"step": "Ti(N(CH3)2)4(g) → Ti(N(CH3)2)4*", "values": "as above"}, {"step": "Ti(N(CH3)2)4* → Ti(N(CH3)2)3* + N(CH3)2*", "values": "as above"}, {"step": "Ti(N(CH3)2)3* → Ti(N(CH3)2)2* + N(CH3)2*", "values": "as above"}, {"step": "Ti(N(CH3)2)2* → Ti(CH3NCH2)(N(CH3)2)* + H*", "values": "as above"}, {"step": "Ti(CH3NCH2)(N(CH3)2)* → Ti(N(CH3)2)* + CH3NCH2*", "values": "as above"}, {"step": "Ti(N(CH3)2)* → Ti(CH3NCH2)* + H*", "values": "as above"}, {"step": "Ti(CH3NCH2)* → Ti* + CH3NCH2*", "values": "as above"}, {"step": "N(CH3)2* → CH3NCH2* + H*", "times": "2", "values": "as above"}, {"step": "CH3NCH2* → CH3NCH2(g)", "times": "4", "values": "as above"}, {"step": "2 H* → H2*", "times": "2", "values": "as above"}, {"step": "H2* → H2(g)", "times": "2", "values": "as above"}, {"step": "Ti* → Ti(s)", "values": "as above"}, {"step": "5 TiSi(s) → Ti5Si4(s) + Si*", "times": "4/5", "reaction_energy_eV": {"rev-vdW-DF2": 0.77, "r²SCAN+rVV10": 0.93, "optB88-vdW": 0.72, "RPBE": 0.78}}, {"step": "1/2 Ti(s) + Si* → 1/2 TiSi2(s)", "times": "2", "reaction_energy_eV": {"rev-vdW-DF2": -1.04, "r²SCAN+rVV10": -1.15, "optB88-vdW": -0.98, "RPBE": -1.05}}, {"step": "5/6 TiSi2(s) → 1/6 Ti5Si4(s) + Si*", "times": "6/5", "reaction_energy_eV": {"rev-vdW-DF2": 0.4, "r²SCAN+rVV10": 0.43, "optB88-vdW": 0.32, "RPBE": 0.41}}]}, "by_thermodynamics": {"about": "Each reactant's most favourable overall reaction by itself or with the film, whatever its rate, among the calculated solids and this network's gases, by rev-vdW-DF2's free energy at 300 °C.", "Ti(N(CH3)2)4": {"reaction": "22 TiSi(s) + Ti(N(CH3)2)4(g) → 11 TiSi2(s) + 8 TiC(s) + 4 TiN(s) + 12 H2(g)", "electronic energy, and free energy at 200, 300 and 400 °C with each gas at 1 bar, in eV": {"rev-vdW-DF2": [-8.99, -17.62, -18.85, -20.09], "r²SCAN+rVV10": [-8.14, -16.77, -17.99, -19.24], "optB88-vdW": [-8.76, -17.4, -18.62, -19.86], "RPBE": [-3.68, -12.32, -13.54, -14.78]}, "agreement": "The functionals agree on the sign at 300 °C, where they differ by up to 5.31 eV, or 31% of its mean size."}, "SiH4": {"reaction": "TiSi(s) + SiH4(g) → TiSi2(s) + 2 H2(g)", "electronic energy, and free energy at 200, 300 and 400 °C with each gas at 1 bar, in eV": {"rev-vdW-DF2": [-0.32, -0.86, -0.96, -1.06], "r²SCAN+rVV10": [-0.2, -0.74, -0.84, -0.94], "optB88-vdW": [-0.1, -0.64, -0.74, -0.84], "RPBE": [-0.08, -0.61, -0.71, -0.82]}, "agreement": "The functionals agree on the sign at 300 °C, where they differ by up to 0.25 eV, or 31% of its mean size."}}, "decomposition_in_the_gas": {"method": "Single points in Gaussian bases in our DFT code, on PBE0-D3(BJ) structures, for the single steps that a search with the learned potential OrbMol-v2 found likeliest. Saddles have transition-state theory's rates, and bonds that break without one a ceiling, from rejoining at every collision. The rates are for 10 Pa of the vapour in 100 Pa of N2, and are forward ones alone, so less is lost where the products rejoin. Surfaces, chains and routes of several steps aren't counted, and can be far faster. Against 5 measured rates of silanes' and aluminium alkyls' eliminations at high pressure, the rates were off by a mean factor of 18.1 in ωB97M-V, 19.8 in PBE0-D3(BJ) and 86.0 in r²SCAN-D4. As free-energy barriers, in ωB97M-V, 8 differences between them of over 0.2 eV (0.68 on average) were 29% off, and 100% had the right sign. So ωB97M-V missed our pass mark (tenfold, with differences under 50% off and 85% right in sign). No transition metal's rate was checked, nor the slowing at low pressure. These rates aren't in the simulation.", "Ti(N(CH3)2)4": {"fastest_at_400_°C": "Ti(N(CH3)2)4 → Ti(CH3NCH2)(N(CH3)2)2 + HN(CH3)2", "log10 of the calculated channels' forward rate per second at 200, 300 and 400 °C": {"ωB97M-V": [-4.0, -1.0, 1.2], "PBE0-D3(BJ)": [-3.4, 0.4, 2.3], "r²SCAN-D4": [-4.3, -0.2, 2.1], "ωB97M(2)": [-3.9, -0.7, 1.4], "CCSD(T)": [-4.5, -0.7, 1.4]}}, "SiH4": {"fastest_at_400_°C": "SiH4 → SiH2 + H2", "doubts": ["This molecule is one of the check's. At 837 °C and high pressure, ωB97M-V's rate for single molecules is 7.4 times too slow."], "log10 of the calculated channels' forward rate per second at 200, 300 and 400 °C": {"ωB97M-V": [-13.9, -9.4, -6.3], "PBE0-D3(BJ)": [-14.8, -10.2, -6.9], "r²SCAN-D4": [-15.2, -10.5, -7.2], "ωB97M(2)": [-14.9, -10.2, -7.0], "CCSD(T)": [-14.4, -9.8, -6.7]}}}}, "simulated_growth": {"about": "Simulated every 25 °C. Growth is the metal's atoms a nm² in the last cycle, and counts from 0.15. It's unlimited, as in chemical vapour deposition, if it's over 30 or if a dose of the precursor by itself still deposits over a quarter as much after 200 to 1,900 s of it, on the shared steps, which lack any traps or routes that this cycle's add. That deposit may then still be changing, by tenfold or more. What one reactant deposits otherwise is named at about that share, and etching is a net loss of the metal. Such rates assume an endless supply of gas. Self-limited growth needn't be saturated, since the cycle may clear the residues that stop a reactant by itself. A window is where growth is self-limited, the metal's share of the deposit is within 9 at.% of the film's, the precursor doesn't go on depositing with its residues, and no foreign solid is named. One is named only if it's favoured at the end of every dose (in unlimited growth, of the precursor's), among the elements and the incomplete set of compounds, nearly all binary, that were calculated. The face also has to hold over one atom a nm² of each of its foreign elements, even if only in whole ligands, so a solid may be favoured within a window too. Of several, the one that gains most for each of its atoms is named, though another may be more stable. All four functionals put every checked deposition from a halide, a carbonyl or RuO4 too far uphill, by about half of its enthalpy's mean size, so a lack of growth, or etching, may be false even where they agree.", "doubt": "Any metal from the precursor by itself grows at this compound face's rates, though it would soon cover the face, so such growth may be false. The precursor's carbon has no sink in the model's main runs, so any that stays shuts the face, and limits the growth by assumption. A lack of deposition by the precursor alone, or a window's upper end, is therefore no sign that it's stable. In the other limit, if its carbon can also become graphite with no barrier, which may be too easy, the precursor alone first goes on depositing at 200 °C in rev-vdW-DF2. Only bare C atoms and chains become graphite, so any other fragments can jam the face, and delay that by over 100 K.", "rev-vdW-DF2": {"outcomes": {"50 to 250 °C": "no growth of TiSi, with solid SiC favoured", "275 to 300 °C": "no growth of TiSi, with solid SiC favoured; the precursor by itself deposits more if its residues can form TiC", "325 to 400 °C": "no growth of TiSi, with solid SiC favoured", "425 to 650 °C": "no growth of TiSi, with solid SiC favoured; the precursor by itself deposits more if its residues can form TiC"}, "°C": [100, 150, 200, 250, 300, 350, 400], "Ti in a cycle": [0, 0, 0.0059, 0, 0.0084, 0.013, 0.034], "Si in a cycle": [0, 0.0079, 0.012, 0.0088, 0.017, 0.027, 0.069], "Ti from the precursor alone, with no sink for its carbon": [0, 0, 0.007, 0.0095, 0, 0.0059, 0.014], "the same if its residues can form solids": [0, 0, 0.013, 0.022, 0.35, 0.08, 0.15], "Ti from the precursor alone, if its residues can form solids, and its carbon graphite, with no barrier": [0, 0, 0.2, 2.7, 17, 150, 150], "still_changing_in_the_last_cycle": "175 and 425 to 450 °C", "earlier_cycles_that_did_grow_where_the_last_doesn't,_if_ten_or_more": {"200 °C": 15}, "C left in broken ligands by its first dose": [2.9, 4.4, 4.5, 5.8, 7.8, 7.8, 6.7], "at_400_°C_where_the_cycles_give_no_growth": {"left_on_each_nm2": {"Si*": 15, "C2*": 3.9, "N*": 0.72}, "most_limiting_step": "C2H2* → C2H2(g), in the dose and purge of SiH4. Its barrier on the bare face is 2.58 eV. Made ten times faster both ways, it raises the growth a few cycles later from 0.034 to 0.38, the most of 22 tried that pile up no residue. Over the last 20 of 200 more cycles the mean growth is 0.39 with that haste, and 0.023 without."}}, "r²SCAN+rVV10": {"outcomes": {"50 to 300 °C": "no growth of TiSi, with solid SiC favoured", "325 to 375 °C": "no growth of TiSi, with solid SiC favoured; the precursor by itself deposits more if its residues can form TiC", "400 to 650 °C": "unlimited growth, off the film's composition, with solid SiC favoured; the precursor by itself deposits more if its residues can form TiC"}, "°C": [100, 150, 200, 250, 300, 350, 400], "Ti in a cycle": [0, 0, 0.044, 0.0088, 0.024, 0.12, 0.18], "Si in a cycle": [0, 0, 0.089, 0.018, 0.048, 0.24, 0.37], "Ti from the precursor alone, with no sink for its carbon": [0, 0, 0.02, 0.0084, 0.015, 0.042, 0.06], "the same if its residues can form solids": [0, 0, 0.02, 0.013, 0.048, 1.5, 3.6], "Ti from the precursor alone, if its residues can form solids, and its carbon graphite, with no barrier": [0, 0, 0.02, 0.84, 4.7, 35, 230], "still_changing_in_the_last_cycle": "225 and 450 to 500 °C", "earlier_cycles_that_did_grow_where_the_last_doesn't,_if_ten_or_more": {"225 °C": 16, "375 °C": 15}, "C left in broken ligands by its first dose": [0.51, 3.3, 4.5, 5.0, 6.1, 7.7, 7.5], "at_375_°C_where_the_cycles_give_no_growth": {"left_on_each_nm2": {"Si*": 15, "C2*": 3.9, "N*": 0.64}, "most_limiting_step": "C2H2* → C2H2(g), in the dose and purge of SiH4. Its barrier on the bare face is 2.73 eV. Made ten times faster both ways, it raises the growth a few cycles later from 0.15 to 1.1, the most of 22 tried that pile up no residue. Over the last 20 of 200 more cycles the mean growth is 0.88 with that haste, and 0.15 without."}}, "optB88-vdW": {"°C": [100, 150, 200, 250, 300, 350, 400], "Ti in a cycle": [0, 0, 0.029, 0.055, 1.7, 1.2, 2.3], "Si in a cycle": [0, 0, 0.057, 0.11, 3.3, 2.5, 4.5], "Ti from the precursor alone, with no sink for its carbon": [0, 0, 0.039, 0.082, 0.092, 0.16, 1.2], "the same if its residues can form solids": [0, 0, 0.043, 0.071, 8.4, 55, 38], "Ti from the precursor alone, if its residues can form solids, and its carbon graphite, with no barrier": [0, 0, 0.075, 2.4, 15, 120, 770], "still_changing_in_the_last_cycle": "300 to 400 °C", "C left in broken ligands by its first dose": [1.7, 4.6, 4.5, 5.5, 6.2, 7.5, 7.4], "at_250_°C_where_the_cycles_give_no_growth": {"left_on_each_nm2": {"Si*": 14, "C2*": 3.3, "N*": 2.0, "CHC*": 0.1}, "most_limiting_step": "C2H2* → C2H2(g), in the dose and purge of Ti(N(CH3)2)4. Its barrier on the bare face is 2.46 eV. Made ten times faster both ways, it raises the growth a few cycles later from 0.055 to 0.64, the most of 22 tried that pile up no residue. Over the last 20 of 200 more cycles the mean growth is 0.28 with that haste, and 0.052 without."}}, "RPBE": {"outcomes": {"50 to 650 °C": "no growth of TiSi"}, "°C": [100, 150, 200, 250, 300, 350, 400], "Ti in a cycle": [0, 0, 0, 0, 0, 0, 0], "Si in a cycle": [0, 0, 0, 0, 0, 0, 0], "Ti from the precursor alone, with no sink for its carbon": [0, 0, 0, 0, 0, 0, 0], "Ti from the precursor alone, if its residues can form solids, and its carbon graphite, with no barrier": [0, 0, 0, 0, 0, 0, 0], "C left in broken ligands by its first dose": [0, 0, 0, 0, 0, 0, 0], "at_400_°C_where_the_cycles_give_no_growth": {"left_on_each_nm2": {"Si*": 14}}}, "rev-vdW-DF2, if every adsorbate crowds every other": {"50 to 150 °C": "no growth of TiSi, with solid SiC favoured", "175 to 200 °C": "no growth of TiSi, with solid Si3N4 favoured", "225 °C": "no growth of TiSi; the precursor by itself deposits more if its residues can form TiC", "250 °C": "no growth of TiSi", "275 °C": "no growth of TiSi, with solid Si3N4 favoured", "300 °C": "no growth of TiSi, with solid Si3N4 favoured; the precursor by itself deposits more if its residues can form TiC", "325 °C": "no growth of TiSi; the precursor by itself deposits more if its residues can form TiC", "350 to 375 °C": "no growth of TiSi, with solid Si3N4 favoured; the precursor by itself deposits more if its residues can form TiC", "400 to 550 °C": "no growth of TiSi; the precursor by itself deposits more if its residues can form TiC", "575 to 650 °C": "no growth of TiSi"}}, "one_simulated_cycle": {"about": "Cycle 100 of rev-vdW-DF2's simulation at 400 °C, on each nm². Only the largest amounts are given.", "doses": [{"dose": "Ti(N(CH3)2)4", "gases_given_off_less_taken_up": {"CH3NCH2(g)": 0.12, "H2(g)": 0.11, "Ti(N(CH3)2)4(g)": -0.034, "HCN(g)": 0.022}, "left_after_its_purge": {"Si*": 15, "C2*": 3.9, "N*": 0.73}, "change_in_solids": {"TiSi2(s)": 0.034}}, {"dose": "SiH4", "gases_given_off_less_taken_up": {"H2(g)": 0.13, "SiH4(g)": -0.069}, "left_after_its_purge": {"Si*": 15, "C2*": 3.9, "N*": 0.72}, "change_in_solids": {}}]}, "simulated_window_up_to_400_°C": {"rev-vdW-DF2": "none", "r²SCAN+rVV10": "none", "optB88-vdW": "none", "RPBE": "none", "agreement": "No functional has one.", "rev-vdW-DF2, if every adsorbate crowds every other": "none", "self-limited growth, without the window's other conditions": {"rev-vdW-DF2": "none", "r²SCAN+rVV10": "none", "optB88-vdW": "275 to 350 °C", "RPBE": "none"}}}